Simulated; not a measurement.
{"formula": "NaMnF3", "space_group": "Pnma", "property": "relaxed structure and ground state", "method": {"name": "vdW-DF3-opt2", "program": "VASP 6.6.1", "in_general": "The crystal is relaxed with density functional theory in VASP, a plane-wave PAW code, using vdW-DF3-opt2, a nonlocal van der Waals functional, with spin. DFT starts from a learned potential's guess (PET-MAD or PET-OMat) where that lies near the starting structure, and from the starting structure too where the guess goes far. A few collinear magnetic orders are tried wherever a moment survives, and the relaxation keeps the starting symmetry unless such an order lowers it. All this is at 0 K, for perfectly ordered crystals, without zero-point energy, spin–orbit coupling or a Hubbard U. VASP gives the energies, forces and stresses, and our own optimiser moves the atoms and the cell, with the stress corrected for the finite cutoff.", "caveats": ["This functional's exchange is a GGA's, which makes a magnetic insulator's gap far too narrow, or closes it. In our test rev-vdW-DF2 gave NiCl₂ 1.0 eV, where HSE06 gave 4.2."]}, "notes": ["This functional's exchange is a GGA's, which makes a magnetic insulator's gap far too narrow, or closes it. In our test rev-vdW-DF2 gave NiCl₂ 1.0 eV, where HSE06 gave 4.2."], "values": {"volume_Å3_per_atom": 12.62, "density_g_per_cm3": 3.55, "formation_energy_eV_per_atom": -2.621, "band_gap_eV": 2.18, "least_direct_gap_eV": 2.32, "magnetic_order": "antiferromagnetic", "net_spin_moment_μB_per_formula_unit": 0.0, "largest_atomic_spin_moment_μB": 4.12}, "structure": {"cell": {"a": 5.754, "b": 7.972, "c": 5.504}, "sites": [["Na", "4c", 0.0607, 0.25, 0.518], ["Mn", "4a", 0, 0, 0], ["F", "4c", 0.4459, 0.25, 0.3783], ["F", "8d", 0.1964, 0.5641, 0.3085]], "relaxed_in": "vdW-DF3-opt2", "starting_structure": "a measured one from the Crystallography Open Database", "before_relaxation": {"space_group": "Pnma", "cell": {"a": 5.747, "b": 8.004, "c": 5.548}, "sites": [["Na", "4c", 0.0532, 0.25, 0.4926], ["Mn", "4a", 0, 0, 0], ["F", "4c", 0.4466, 0.25, 0.3792], ["F", "8d", 0.1935, 0.5578, 0.3124]]}}, "measured": ["Measured at an unlisted temperature: a = 5.747 Å, b = 8.004 Å and c = 5.548 Å (Ricerca Scientifica 39, 21, 1969; COD 1527946). The relaxed volume is 1.1% smaller. In the measured cell, the relaxed fractional coordinates put every atom within 0.15 Å of its measured place."], "notes_on_the_results": {"notes": ["Relaxed NaMnF₃: space group Pnma, 20 atoms in the primitive cell, 12.62 Å³ per atom, 3.55 g/cm³", "Neighbours: Na has 8 F at 2.28 to 2.87 Å [1 more F at 3.39 Å]. Mn has 6 F (4 at 2.10 and 2 at 2.13 Å) [MnF₆ octahedron]. F1 has 2 Mn at 2.13 Å and 2 Na at 2.28 and 2.35 Å. F2 has 2 Mn at 2.10 Å and 3 Na (1 at 2.30, 1 at 2.59 and 1 at 2.87 Å). The shortest Na–Mn distance is 3.22 Å, Na–Na 3.85 Å and Mn–Mn 3.98 Å.", "Formation energy: −2.621 eV per atom, from bcc Na (space group Im-3m), antiferromagnetic fcc Mn (space group Fm-3m, not its usual form) and F₂ molecules.", "Magnetism: antiferromagnetic, with no net moment. Spins are opposed in all of the Mn–Mn pairs at 3.98 Å and in none at 5.50 Å. The spins form alternating (110) layers, 2.3 Å apart. The pairs that F bridges at over 140° are Mn–F–Mn at 3.98 Å (142°), all opposed. The moments within atomic spheres, whose radii are about 0.4 of each atom's shortest bond and so grow with it, are Mn ±4.12 μB.", "This is the lowest state found from 17 collinear starts. On the structure relaxed from parallel spins, rougher runs with fewer k-points give the states these energies in meV per Mn, by the share of Mn–Mn pairs that are opposed: this order (all at 3.99 Å, none at 5.52 Å and none at 5.65 Å), −61; 5/6 at 3.99 Å, none at 5.52 Å and half at 5.65 Å, −53; 2/3 at 3.99 Å, none at 5.52 Å and all at 5.65 Å, −44; 2/3 at 3.99 Å, none at 5.52 Å and half at 5.65 Å, −41; parallel, 0. With each relaxed and with the full k-points, this state lies 63 meV per Mn below parallel spins. The list leaves out further states, from −41 up.", "Band gap (vdW-DF3-opt2): 2.18 eV, indirect, from the zone-boundary point k = (0, 0.5, 0.5) to Γ. The least direct gap is 2.32 eV, at Γ. Here k is in the reciprocal axes of the conventional cell."]}, "run_times": {"this_calculation": ["VASP, vdW-DF3-opt2 single point, 22 runs (spin-polarised): from 56 s (20 atoms, 24 k-points, light settings) to 5.7 min (40 atoms, 12 k-points, light settings) on 32 vCPUs, summing to 65 min.", "The learned potential PET-OMat, finite-difference Hessian to precondition DFT's relaxation, 2 runs (20 atoms): 8 to 10 s each on 4 vCPUs (AMD EPYC).", "VASP, vdW-DF3-opt2 relaxation, 2 runs (20 atoms, 24 k-points, spin-polarised): 3.7 min (3 steps) and 6.5 min (4 steps) on 32 vCPUs.", "VASP, vdW-DF3-opt2 single point with band energies (20 atoms, 90 k-points, bands at 112 k-points, spin-polarised): 12 min on 32 vCPUs (AMD EPYC).", "Together these used 46 vCPU-hours."]}}